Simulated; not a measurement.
{"fragment": "RhCl(CO)2", "formula": "RhC2O2Cl", "face": "MnP-type RhSi(011)", "about": "Part of a network of reactions for the thermal atomic layer deposition of RhSi on itself. The slab was cut from the crystal at rev-vdW-DF2's lattice (a = 5.570, b = 3.107, c = 6.393 Å), and is 7.0 Å thick, with its lowest 50% of atoms held and Si outermost. In rev-vdW-DF2 it had the lowest surface energy of 38 endings of 9 low-index faces that aren't polar, each in its smallest cell, at chemical potentials midway between those of the film's equilibria with its two neighbouring solids. In rev-vdW-DF2's tests of this slab with Cl, CO and an adatom, a finer k-mesh than the energies' moved an energy of adsorption by up to 0.02 eV (1.2%), and more held layers by 0.05 eV (3.8%), where the percentages are of those energies' mean size. The film is taken to be this form of the crystal, though it may grow in another, or be amorphous.", "method": "Plane-wave PAW DFT. rev-vdW-DF2 made the structures and vibrations, from starts that learned potentials proposed, and r²SCAN+rVV10, optB88-vdW and RPBE are single points on those structures. optB88-vdW is close kin to rev-vdW-DF2, so their agreement shows little, and RPBE has no dispersion, so it binds large fragments too weakly. A star marks what is adsorbed. Each fragment is alone in its cell on a clean face, where a film that grows is crowded and rough. Energies are electronic, with no zero-point energy unless they say so. The slab is Rh48Si48, with its lowest 48 atoms held, in a cell of 1.58 nm² by 25 Å, with a dipole correction. Its k-mesh is 2×2 shifted for structures and 2×2 shifted for energies, which are extrapolated from a Gaussian smearing of 0.2 eV. Each energy had a search for lower electronic states. rev-vdW-DF2's also tested for a magnet, and the other methods have spin only where it found one. Free molecules and solids were relaxed in rev-vdW-DF2 too, in cells and meshes of their own, and each method has one cutoff for them and the slab. Atoms count as bonded within 1.22 times the sum of their covalent radii plus 0.1 Å, and hollows of different stacking aren't told apart. Wavenumbers are with the slab held still, so by the reduced mass the stretch of a bond to one of its atoms is too low, by up to about half where that atom is much the lighter.", "search": "The learned potential PET-MAD relaxed 112 starts, which were made by bringing the free molecule down onto the face, and as that could put its centre on the slab, 72 more that were docked. It then tried 96 changes to the lowest. Another learned potential relaxed 144 more starts. DFT relaxed 5 of the proposed structures.", "known_errors": ["Against 9 binding energies of H, O and small molecules on Ru, Rh and Ir, derived from measurements, the mean absolute error was 0.33 eV (29% of the mean size) in rev-vdW-DF2, 0.49 (43%) in r²SCAN+rVV10, 0.33 (29%) in optB88-vdW and 0.29 (25%) in RPBE. In rev-vdW-DF2, all of them were too strong. RPBE's error is mostly that of NH₃ and two alkanes, which it binds too weakly or not at all. In rev-vdW-DF2, 7 differences between them of over 0.2 eV (0.61 on average) were 25% off, and 100% had the right sign. So rev-vdW-DF2 missed our pass mark (0.2 eV and 25%, with differences under 50% off and 85% right in sign). Trends between faces are barely tested. No measured case had a halogen, a precursor or a large ligand, or was on Mo or a compound.", "In all 26 whole reactions that were checked against tabulated enthalpies (of metal halides, carbonyls and RuO₄), all four methods put the way from the gaseous precursor to the film too far uphill, by a mean 1.6 to 1.9 eV a molecule (47% to 57% of the mean size). Their spread doesn't show this error, and how it's shared among the steps is unknown.", "A random 75 early fragments were searched again, about three times as hard and from another seed. In rev-vdW-DF2 that found a state over 0.1 eV lower (3% of a mean formation energy) in 6 of them, by at most 0.8 eV. The larger ones among them had had about 50 to 65 starts on PET-MAD, where later ones have 112."], "first_starts_that_became_something_else_on_PET-MAD": {"Rh(CO)2* + Cl*": 30}, "adsorption_energy_eV": {"reaction": "RhCl(CO)2(g) → RhCl(CO)2*", "rev-vdW-DF2": -3.52, "r²SCAN+rVV10": -3.83, "optB88-vdW": -3.46, "RPBE": -2.0, "range": "1.83 eV, 57% of their mean size (0.37 eV without RPBE)", "signs": "agree"}, "formation_energy_eV": {"reaction": "Rh(solid) + 2 CH4(g) + 2 H2O(g) + HCl(g) → RhCl(CO)2* + 6.5 H2(g)", "rev-vdW-DF2": 1.51, "r²SCAN+rVV10": 1.81, "optB88-vdW": 1.33, "RPBE": 2.64, "range": "1.31 eV, 72% of their mean size (0.48 eV without RPBE)", "signs": "agree"}, "desorption": {"about": "Whole, by detailed balance with an ideal gas, assuming that every collision sticks with no barrier, on 15 sites a nm². It may react sooner. The adsorbate's atoms vibrate harmonically on a rigid slab, with imaginary modes and those under 50 cm⁻¹ raised to that, which understates the entropy of what is loosely bound.", "°C": [200, 300, 400], "rev-vdW-DF2_zero_point_change_on_adsorbing_eV": -0.01, "free_energy_of_adsorption_at_10_Pa_eV": {"rev-vdW-DF2": [-2.09, -1.8, -1.52], "r²SCAN+rVV10": [-2.4, -2.11, -1.83], "optB88-vdW": [-2.03, -1.74, -1.45], "RPBE": [-0.57, -0.28, 0.01]}, "log10_rate_constant_per_s": {"rev-vdW-DF2": [-18.5, -12.1, -7.7], "r²SCAN+rVV10": [-21.8, -14.8, -10.0], "optB88-vdW": [-17.8, -11.6, -7.2], "RPBE": [-2.3, 1.3, 3.7], "range": [19.5, 16.1, 13.7], "range_without_RPBE": [4.0, 3.2, 2.8]}}, "in_rev-vdW-DF2": {"bonded": "Rh to 4 Rh and 2 Si; C to 1 Rh (×2); Cl to 1 Si", "bonds_to_the_slab_Å": {"Rh1–Si(s)": [2.34, 2.4], "Rh1–Rh(s)": [2.67, 2.74, 2.78, 2.88], "C2–Rh(s)": [2.09], "C4–Rh(s)": [2.17], "Cl6–Si(s)": [2.19]}, "own_bonds_Å": {"Rh1–C2": 2.0, "C2–O3": 1.18, "Rh1–C4": 1.98, "C4–O5": 1.17, "Rh1–Cl6": 2.63}, "bader_charge_e": -1.23, "bader_charges_e": {"Rh1": -0.07, "C2": 0.82, "O3": -1.09, "C4": 0.83, "O5": -1.1, "Cl6": -0.63}, "work_function_eV": {"clean": 4.84, "with_it": 5.3}, "d_band_centre_of_the_bonded_atoms_when_clean_eV": -2.06, "largest_move_of_a_slab_atom_Å": 0.42, "wavenumbers_cm-1": "53 59 81 96 124 148 169 200 201 280 330 359 381 404 431 472 1821 1851", "poses_and_their_eV_above_it_on_the_structures_mesh": [["Rh to 4 Rh and 2 Si; C to 1 Rh (×2); Cl to 1 Si", 0.0], ["Rh to 2 Rh and 2 Si; Cl to 1 Si", 0.1]], "structure_Å": "Rh1 0.00 0.00 0.94; C2 -1.72 -0.82 1.55; O3 -2.17 -1.31 2.52; C4 0.18 1.87 1.57; O5 0.52 2.55 2.46; Cl6 1.72 -1.22 2.52; Si(s) -0.10 -0.01 -1.46; Rh(s) -2.37 -0.35 -0.38; Rh(s) 2.00 1.14 -0.79; Rh(s) -0.68 2.21 -0.40; Rh(s) -0.35 -2.31 -0.58; Si(s) 1.88 -1.26 0.34"}, "run_times": ["a search for a fragment's poses with the learned potential PET-MAD (102 atoms): 1,365 s on 16 vCPUs (AMD EPYC).", "relaxations with a learned potential, and not DFT (102 atoms): 38 s on one shared H100.", "rev-vdW-DF2 relaxation of a slab, 6 runs (96 to 102 atoms): 34 to 394 s each on 16 vCPUs (AMD EPYC).", "rev-vdW-DF2 single point on a slab, with a search for lower electronic states, 4 runs (96 to 102 atoms): 30 to 465 s each on 16 vCPUs (AMD EPYC).", "r²SCAN+rVV10 single point on a slab, with a search for lower electronic states, 2 runs (96 to 102 atoms): 138 to 170 s each on 16 vCPUs (AMD EPYC).", "optB88-vdW single point on a slab, with a search for lower electronic states, 2 runs (96 to 102 atoms): 26 to 33 s each on 16 vCPUs (AMD EPYC).", "RPBE single point on a slab, with a search for lower electronic states, 2 runs (96 to 102 atoms): 19 to 25 s each on 16 vCPUs (AMD EPYC).", "rev-vdW-DF2 force constants of an adsorbate by finite differences in the DFT code (102 atoms): 755 s on 16 vCPUs (AMD EPYC)."]}